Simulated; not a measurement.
{"title": "H₂O breaking the last Si–Si back bond of (*Si)SiH₂Cl, on Si(111), with one H on each top Si atom", "sort": "cleavage of the last back bond", "process": "chemical etching, by neutral molecules or atoms in a vacuum, with no ions, light or solvent", "equation": "(*Si)SiH₂Cl + H₂O(g) → *SiH + SiH₂Cl(OH)(g)", "notation": "A star marks an atom that is bound to the rest of the solid, a dot a dangling bond, and (g) one molecule or atom in the gas.", "surface": "Si(111), with one H on each top Si atom. In place of one H, a further Si atom with H, H and Cl was bound to the surface.", "molecules": ["H₂O, water"], "series": [{"series": "A molecule breaks one of a surface atom's bonds (the proton's relay: none; the surface: Si(111), with one H on each top Si atom; the site: 1; the bond: to *Si (a back bond); the atom's end groups: H₂Cl; the atom's bonds to the solid: 1; the added atom: Si)", "what_changes": "the etchant", "here": "H₂O"}, {"series": "A molecule breaks one of a surface atom's bonds (the etchant: H₂O; the proton's relay: none; the surface: Si(111), with one H on each top Si atom; the site: 1; the bond: to *Si (a back bond); the atom's bonds to the solid: 1; the added atom: Si)", "what_changes": "the atom's end groups", "here": "H₂Cl"}], "method": {"slab": "The slab was cut from the bulk crystal, with 3 bilayers and an H-capped back. The lowest bilayer and its H are held. For this record DFT relaxed all but the 27 held atoms of the slab's 75 (Si₅₅H₁₉Cl), in a periodic cell of 11.53 by 11.53 Å at 120° (1.15 nm²) that is 27.5 Å high.", "dft": "Plane-wave PAW DFT, with a cutoff of 540 eV (around which the plane waves fade out), a 2×2 mesh of k-points shifted from Γ by 0.5 and 0.5 of a step, Gaussian smearing of 0.01 eV and a dipole correction. Each gas is one molecule in a box, at the same cutoff. Structures were converged on r²SCAN+rVV10's own forces, to 0.03 eV/Å unless a doubt says otherwise, by our optimiser, in which a learned potential only chooses the next point. Each energy is then a single point with a search for lower electronic states, magnetic ones included. The values in HSE06-D3(BJ), rev-vdW-DF2, RPBE and ωB97M-V are such single points on r²SCAN+rVV10's structures, and not those methods' own minima or saddles. RPBE has no dispersion term, so can put a state that dispersion binds, as it does a large adsorbed molecule, far too high. The values on a finer k-mesh are single points on the same structures.", "search": "Paths were searched with the potential PET-MAD (PET-MAD-S 1.6, learned from r²SCAN without spin), with D3(BJ) added. From 1 choice of reacting atoms it relaxed 112 poses with the bonds half made, tried to climb from 16 of them to saddles, and drove the bonds from 10 other starts, and found 21 paths, repeats included. 5 of the lowest paths were then tried in DFT. The record gives one that runs downhill from the gas if there is one, and otherwise the lowest, preferring those without side reactions. Each saddle has a negative curvature in DFT, and was followed down on both sides. A lower path, or another reaction altogether, may exist. Any barrier between the gas and the path's start wasn't searched for in DFT. Beside those counts, a second search from 40 new starts, with another learned potential, offered DFT one further path. The path that is given came from it. The lowest product was also sought by a second search, from new starts.", "clusters": "A value “on a cluster” is the slab's in ωB97M-V, plus the named method's less ωB97M-V's on H13ClOSi5, which is cut from each structure around the reacting atoms, with H on its 9 cut bonds. A gas is its own cluster. Those runs are the DFT code's, all-electron and scalar-relativistic, with the functionals in x2c-TZVPPall with added diffuse functions, and with no counterpoise correction. CCSD(T) is on restricted Hartree–Fock orbitals, with a frozen core and frozen natural orbitals, in x2c-TZVPPall, and MP2 adds the step to x2c-QZVPPall with diffuse functions, without extrapolating. Whatever the cluster leaves out, such as most of a molecule's binding by dispersion, stays the hybrid's. As a test of the cut, the change from r²SCAN+rVV10 to ωB97M-V in the barrier differs by 0.03 eV between cluster and slab, or 2% of that value.", "zero_point_terms": "They are harmonic, from the vibrations of 11 atoms at and around the reacting bonds, with all the others held.", "warnings": "The optimiser's points go through the program's interface for dynamics, which can warn of a trajectory's energy whenever the search jumps to an unrelated structure. A real change of electronic state at a given structure shows against its single point, and is then listed as a doubt."}, "known_errors": ["Where 17 saddles from the same search were set against experiments, mostly for small molecules on silicon and metals, r²SCAN+rVV10's energy from the gas was off by 0.38 eV on average (70% of their mean size), and too low in 16. Against seven measured activation energies of eliminations from silanes, halodisilanes and germanes in the gas, r²SCAN+rVV10 with zero-point terms was off by 0.18 eV on average (8%), and missed our mark on the changes between like reactions (0.28 eV off, or about 100% of their mean size). On those molecules ωB97M-V (7%) and CCSD(T) (5%) met our marks. The highest step of one atom's removal didn't predict the measured activation energies of eight whole etches of Si and SiO₂, and missed our mark. Three of those, all by halogens or their atoms, had a stage for which no path to a stable product was found, and the other five were off by 0.8 eV on average (about 80%).", "In a random 44 steps with a whole barrier, a harder search from another seed moved that by a mean 0.04 eV (3%), and lowered no highest saddle by over 0.05 eV, but in two it found only a barrier 0.3 or 0.5 eV (5 or 48%) higher. Of eight with a partial or stray path, it lowered one by 1.05 eV (75% of those barriers' mean). Of 11 with no barrier, it gave a saddle in one. ", "Energies are electronic ones, extrapolated to no smearing, with no zero-point, thermal or entropy terms and no spin–orbit coupling. They hold for this slab and coverage, and the slab's size wasn't varied for this case."], "reacting_bonds": {"mechanism_searched": "The reacting Si atom gains OH, and the Si atom from which it parts gains H.", "site_and_mechanism": "directly", "bonds_to_form": ["Si72–O76", "Si46–H77"], "bonds_to_break": ["O76–H77", "Si72–Si46"]}, "outcome": "One saddle was found on the path.", "values": [{"quantity": "barrier", "definition": "The energy of the saddle less that of the adsorbed complex. The path itself starts 0.04 eV above the latter, and no barrier between those two was calculated.", "eV": {"r²SCAN+rVV10": 1.31, "CCSD(T) on a cluster": 1.57, "HSE06-D3(BJ)": 1.39, "rev-vdW-DF2": 1.31, "RPBE": 1.34, "ωB97M-V": 1.46, "r²SCAN+rVV10 on a finer k-mesh": 1.31}, "agreement": "The slab's 4 methods with dispersion span 0.15 eV, or 11% of r²SCAN+rVV10's value.", "zero_point_term_to_add_eV": {"r²SCAN+rVV10": -0.06}}, {"quantity": "saddle's energy from the gas", "definition": "The energy of the saddle less that of the reactants apart. It's negative where the saddle lies below the gas's level.", "eV": {"r²SCAN+rVV10": 1.1, "CCSD(T) on a cluster": 1.37, "HSE06-D3(BJ)": 1.2, "rev-vdW-DF2": 1.12, "RPBE": 1.38, "ωB97M-V": 1.25, "r²SCAN+rVV10 on a finer k-mesh": 1.1}, "agreement": "The slab's 4 methods with dispersion agree on the sign, and span 0.15 eV, or 14% of r²SCAN+rVV10's value. RPBE, without dispersion, has the same sign as r²SCAN+rVV10.", "zero_point_term_to_add_eV": {"r²SCAN+rVV10": -0.01}}, {"quantity": "reverse barrier", "definition": "The energy of the saddle less that of the path's end.", "eV": {"r²SCAN+rVV10": 1.98, "CCSD(T) on a cluster": 2.25, "HSE06-D3(BJ)": 1.89, "rev-vdW-DF2": 1.9, "RPBE": 2.06, "ωB97M-V": 2.18, "r²SCAN+rVV10 on a finer k-mesh": 1.98}, "agreement": "The slab's 4 methods with dispersion span 0.29 eV, or 15% of r²SCAN+rVV10's value.", "zero_point_term_to_add_eV": {"r²SCAN+rVV10": -0.02}}, {"quantity": "largest rise", "definition": "Each method's own largest rise from one state to a later one, between the reactants and the products, among the states that it calculated. In r²SCAN+rVV10 it's from the adsorbed complex to the saddle.", "eV": {"r²SCAN+rVV10": 1.31, "CCSD(T) on a cluster": 1.57, "HSE06-D3(BJ)": 1.39, "rev-vdW-DF2": 1.31, "RPBE": 1.38, "ωB97M-V": 1.46, "r²SCAN+rVV10 on a finer k-mesh": 1.31}, "agreement": "The slab's 4 methods with dispersion span 0.15 eV, or 11% of r²SCAN+rVV10's value.", "zero_point_term_to_add_eV": {"r²SCAN+rVV10": -0.06}}, {"quantity": "adsorption energy", "definition": "The energy of the adsorbed complex less that of the reactants apart. It's negative where the gas binds, before it reacts. Only places near the reacting sites were searched.", "eV": {"r²SCAN+rVV10": -0.2, "CCSD(T) on a cluster": -0.2, "HSE06-D3(BJ)": -0.19, "rev-vdW-DF2": -0.19, "RPBE": 0.03, "ωB97M-V": -0.21, "r²SCAN+rVV10 on a finer k-mesh": -0.2}, "agreement": "The slab's 4 methods with dispersion agree on the sign, and span 0.02 eV, or 10% of r²SCAN+rVV10's value.", "zero_point_term_to_add_eV": {"r²SCAN+rVV10": 0.05}}, {"quantity": "reaction energy", "definition": "The energy of the products apart less that of the reactants apart. It's negative where the step releases energy. The surface after was relaxed from this path's end, and may not be in its lowest form.", "eV": {"r²SCAN+rVV10": -0.7, "CCSD(T) on a cluster": -0.65, "HSE06-D3(BJ)": -0.4, "rev-vdW-DF2": -0.59, "RPBE": -0.83, "ωB97M-V": -0.68, "r²SCAN+rVV10 on a finer k-mesh": -0.7}, "agreement": "The slab's 4 methods with dispersion agree on the sign, and span 0.30 eV, or 43% of r²SCAN+rVV10's value. RPBE, without dispersion, has the same sign as r²SCAN+rVV10.", "zero_point_term_to_add_eV": {"r²SCAN+rVV10": 0.0}}, {"quantity": "reaction energy before anything leaves", "definition": "The energy of the path's end less that of the reactants apart.", "eV": {"r²SCAN+rVV10": -0.88, "CCSD(T) on a cluster": -0.88, "HSE06-D3(BJ)": -0.69, "rev-vdW-DF2": -0.78, "RPBE": -0.68, "ωB97M-V": -0.92, "r²SCAN+rVV10 on a finer k-mesh": -0.88}, "agreement": "The slab's 4 methods with dispersion agree on the sign, and span 0.23 eV, or 26% of r²SCAN+rVV10's value. RPBE, without dispersion, has the same sign as r²SCAN+rVV10.", "zero_point_term_to_add_eV": {"r²SCAN+rVV10": 0.02}}, {"quantity": "desorption energy of what leaves", "definition": "The energy of the products apart less that of the path's end. It includes the surface's relaxation afterwards, and no barrier to it was searched for.", "eV": {"r²SCAN+rVV10": 0.18, "CCSD(T) on a cluster": 0.23, "HSE06-D3(BJ)": 0.29, "rev-vdW-DF2": 0.19, "RPBE": -0.15, "ωB97M-V": 0.24, "r²SCAN+rVV10 on a finer k-mesh": 0.18}, "agreement": "The slab's 4 methods with dispersion agree on the sign, and span 0.11 eV, or 61% of r²SCAN+rVV10's value. RPBE, without dispersion, has the opposite sign to r²SCAN+rVV10.", "zero_point_term_to_add_eV": {"r²SCAN+rVV10": -0.02}}], "rate_constants": {"about": "log₁₀ of rates in s⁻¹ over one saddle at one site, by harmonic transition-state theory. Each takes its method's energies, and r²SCAN+rVV10's quantum vibrations of the atoms that the zero-point terms cover, with those under 50 cm⁻¹ raised to that. The spread is that of the methods with dispersion. It isn't the whole error, since tunnelling, other paths, anharmonic motion and the other atoms' entropy are left out. None is given where a barrier is too low for the theory, or from a molecule that the method binds by under 3kT. They haven't been checked against measurements, and aren't rates of growth or etching.", "tables": [{"of": "From the gas over the saddle. It's for a free site and an ideal gas at 1 Torr, and holds while adsorbed molecules mostly desorb again. None is given where they would mostly fill the site.", "rates": [{"celsius": 25, "log10_per_second": {"r²SCAN+rVV10": -16.0, "CCSD(T) on a cluster": -20.5, "HSE06-D3(BJ)": -17.7, "rev-vdW-DF2": -16.4, "RPBE": -20.7, "ωB97M-V": -18.6}, "spread_in_decades": 4.5}, {"celsius": 250, "log10_per_second": {"r²SCAN+rVV10": -8.2, "CCSD(T) on a cluster": -10.7, "HSE06-D3(BJ)": -9.1, "rev-vdW-DF2": -8.4, "RPBE": -10.8, "ωB97M-V": -9.6}, "spread_in_decades": 2.5}, {"celsius": 600, "log10_per_second": {"r²SCAN+rVV10": -3.9, "CCSD(T) on a cluster": -5.4, "HSE06-D3(BJ)": -4.4, "rev-vdW-DF2": -4.0, "RPBE": -5.5, "ωB97M-V": -4.8}, "spread_in_decades": 1.5}]}, {"of": "From the adsorbed complex over the saddle. The molecule can desorb instead, so this doesn't rank gases by how readily they react.", "rates": [{"celsius": 25, "log10_per_second": {"r²SCAN+rVV10": -9.7, "CCSD(T) on a cluster": -14.2, "HSE06-D3(BJ)": -11.2, "rev-vdW-DF2": -9.8, "RPBE": null, "ωB97M-V": -12.3}, "spread_in_decades": 4.5}, {"celsius": 250, "log10_per_second": {"r²SCAN+rVV10": -0.9, "CCSD(T) on a cluster": -3.5, "HSE06-D3(BJ)": -1.7, "rev-vdW-DF2": -1.0, "RPBE": null, "ωB97M-V": -2.4}, "spread_in_decades": 2.6}]}, {"of": "Backwards from the path's end over the saddle. The molecule can desorb instead, so this doesn't rank gases by how readily they react.", "rates": [{"celsius": 25, "log10_per_second": {"r²SCAN+rVV10": -21.0, "CCSD(T) on a cluster": -25.6, "HSE06-D3(BJ)": -19.5, "rev-vdW-DF2": -19.7, "RPBE": null, "ωB97M-V": -24.4}, "spread_in_decades": 6.1}, {"celsius": 250, "log10_per_second": {"r²SCAN+rVV10": -6.8, "CCSD(T) on a cluster": -9.4, "HSE06-D3(BJ)": -5.9, "rev-vdW-DF2": -6.0, "RPBE": null, "ωB97M-V": -8.7}, "spread_in_decades": 3.5}, {"celsius": 600, "log10_per_second": {"r²SCAN+rVV10": null, "CCSD(T) on a cluster": null, "HSE06-D3(BJ)": 1.3, "rev-vdW-DF2": null, "RPBE": null, "ωB97M-V": null}}]}]}, "notes": ["A separate search over sites and conformers found no product of this equation alone that lies more than 0.05 eV below this path's.", "HSE06-D3(BJ)'s values are less sure, since the program warned of the saddle (dispersion reference change)."], "states": {"about": "All of these are r²SCAN+rVV10's, unless a key names another method. An atom's number is its place in the cell, and a bonded neighbour is any atom within about 1.3 times the sum of the covalent radii, which at a saddle can be a mere contact. Energies count from the surface before the step, with any arriving gas far away. An imaginary wavenumber is from DFT's curvature along a direction that the optimiser's model gave, so its size is a lower limit. Stiff vibrations are the harmonic ones above 1300 cm⁻¹, of the atoms around the reacting bonds alone. Bader's charges are left out where their basins were doubtful, and on a slab with covalent bonds between like atoms, where their signs can mislead. Löwdin's are on another scale, and are too positive by the electrons that their orbitals miss, as their mean shows. A slab's gap and edges are those of the whole thin slab at its k-points, surface states and underside included, so they aren't the material's own. Those points omit Γ, so they can overstate even the slab's gap, and serve only to compare states. Where a molecule has no bound empty level, its LUMO is a state of its box. The dipole is the whole cell's, and is positive where its positive end is on top.", "in_order": [{"state": "the surface before the step", "is": "a minimum", "lengths_Å": {"Si72–Si46": 2.34}, "stiff_vibrations_per_cm": [2209, 2220], "bonded_neighbours_Å": {"Si46": "Si72 2.34, Si45 2.35, Si43 2.35, Si37 2.35", "Si72": "H73 1.48, H74 1.48, Cl75 2.07, Si46 2.34"}, "loewdin_charges_e": {"Si46": 0.0, "Si72": 0.63, "mean of all atoms": 0.04}, "gap_eV": {"r²SCAN+rVV10": 1.42, "HSE06-D3(BJ)": 1.85}, "band_edges_from_the_vacuum_eV": {"r²SCAN+rVV10": {"highest_filled": -5.22, "lowest_empty": -3.79}, "HSE06-D3(BJ)": {"highest_filled": -5.47, "lowest_empty": -3.62}}, "dipole_e_Å": -0.11}, {"state": "the arriving gas", "is": "a molecule of H₂O", "lengths_Å": {"O76–H77": 0.96}, "stiff_vibrations_per_cm": [1642, 3811, 3913], "bonded_neighbours_Å": {"O76": "H77 0.96, H78 0.96", "H77": "O76 0.96"}, "loewdin_charges_e": {"O76": -0.73, "H77": 0.43, "mean of all atoms": 0.04}, "homo_lumo_gap_eV": {"r²SCAN+rVV10": 7.22, "HSE06-D3(BJ)": 7.97}}, {"state": "the adsorbed complex", "is": "a minimum off the path, the lowest that was found with the gas whole, which may lie at another site", "energy_eV": -0.2, "lengths_Å": {"O76–H77": 0.96, "H77–Cl75": 2.53, "O76–H65": 2.59}, "stiff_vibrations_per_cm": [1641, 2209, 2222, 3751, 3871], "bonded_neighbours_Å": {"H65": "Si48 1.49", "Cl75": "Si72 2.08", "O76": "H78 0.96, H77 0.96", "H77": "O76 0.96"}, "loewdin_charges_e": {"H65": -0.05, "Cl75": -0.26, "O76": -0.73, "H77": 0.4, "mean of all atoms": 0.04}, "gap_eV": {"r²SCAN+rVV10": 1.42, "HSE06-D3(BJ)": 1.85}, "dipole_e_Å": 0.08}, {"state": "the path's start", "is": "a minimum", "energy_eV": -0.17, "lengths_Å": {"Si72–O76": 3.99, "Si46–H77": 5.51, "O76–H77": 0.96, "Si72–Si46": 2.35}}, {"state": "the saddle", "is": "a saddle", "energy_eV": 1.1, "lengths_Å": {"Si72–O76": 1.79, "Si46–H77": 2.06, "O76–H77": 1.07, "Si72–Si46": 2.91}, "angles_deg": {"H77–O76–Si72": 94, "Si46–Si72–O76": 75, "O76–H77–Si46": 143, "Si72–Si46–H77": 47}, "imaginary_wavenumber_per_cm": 484, "stiff_vibrations_per_cm": [2135, 2271, 2316, 3643], "bonded_neighbours_Å": {"Si46": "Si37 2.35, Si43 2.35, Si45 2.36, Si72 2.91", "Si72": "H73 1.47, H74 1.47, O76 1.79, Cl75 2.10, Si46 2.91", "O76": "H78 0.97, H77 1.07, Si72 1.79", "H77": "O76 1.07"}, "loewdin_charges_e": {"Si46": -0.23, "Si72": 0.98, "O76": -0.6, "H77": 0.34, "mean of all atoms": 0.04}, "gap_eV": {"r²SCAN+rVV10": 1.42, "HSE06-D3(BJ)": 1.84}, "dipole_e_Å": 0.2}, {"state": "the path's end", "is": "a minimum", "energy_eV": -0.88, "lengths_Å": {"Si72–O76": 1.63, "Si46–H77": 1.5, "O76–H77": 3.32, "Si72–Si46": 4.2}, "stiff_vibrations_per_cm": [2145, 2243, 2283, 3876], "bonded_neighbours_Å": {"Si46": "H77 1.50, Si45 2.34, Si37 2.35, Si43 2.35", "Si72": "H73 1.47, H74 1.48, O76 1.63, Cl75 2.06", "O76": "H78 0.96, Si72 1.63", "H77": "Si46 1.50"}, "loewdin_charges_e": {"Si46": 0.16, "Si72": 1.14, "O76": -0.76, "H77": -0.06, "mean of all atoms": 0.04}, "gap_eV": {"r²SCAN+rVV10": 1.42, "HSE06-D3(BJ)": 1.85}, "dipole_e_Å": -0.02}, {"state": "the surface after the step", "is": "a minimum", "lengths_Å": {"Si46–H77": 1.5}, "stiff_vibrations_per_cm": [2146], "bonded_neighbours_Å": {"Si46": "H77 1.50, Si45 2.35, Si37 2.35, Si43 2.35", "H77": "Si46 1.50"}, "loewdin_charges_e": {"Si46": 0.15, "H77": -0.05, "mean of all atoms": 0.04}, "gap_eV": {"r²SCAN+rVV10": 1.42, "HSE06-D3(BJ)": 1.85}, "band_edges_from_the_vacuum_eV": {"r²SCAN+rVV10": {"highest_filled": -5.04, "lowest_empty": -3.62}, "HSE06-D3(BJ)": {"highest_filled": -5.27, "lowest_empty": -3.43}}, "dipole_e_Å": 0.0}, {"state": "the leaving gas", "is": "a molecule of SiH₃OCl", "lengths_Å": {"Si72–O76": 1.63}, "stiff_vibrations_per_cm": [2241, 2283, 3878], "bonded_neighbours_Å": {"Si72": "H73 1.47, H74 1.48, O76 1.63, Cl75 2.06", "O76": "H78 0.96, Si72 1.63"}, "loewdin_charges_e": {"Si72": 1.17, "O76": -0.76, "mean of all atoms": 0.06}, "homo_lumo_gap_eV": {"r²SCAN+rVV10": 7.29, "HSE06-D3(BJ)": 7.75}}]}, "structures": {"about": "Positions in Å of the reacting groups and the atoms that hold them, with the vacuum along +z. The minima and saddles are r²SCAN+rVV10's. The slab is periodic in its plane, so two bonded atoms may be printed a cell apart.", "the path's start": "Si37 5.78 5.55 13.79; Si43 1.92 5.54 13.77; Si45 3.85 2.21 13.75; Si46 3.85 4.43 14.53; Si72 3.74 4.23 16.86; H73 2.43 4.69 17.41; H74 3.96 2.83 17.29; Cl75 5.19 5.36 17.84; O76 7.26 2.58 17.75; H77 6.90 1.95 18.38; H78 6.82 3.41 17.96", "the saddle": "Si37 5.74 5.53 13.78; Si43 1.94 5.52 13.79; Si45 3.84 2.27 13.75; Si46 3.85 4.45 14.66; Si72 3.41 5.12 17.45; H73 4.34 6.21 17.18; H74 2.01 5.16 17.00; Cl75 3.18 5.16 19.54; O76 4.18 3.51 17.47; H77 4.12 3.39 16.41; H78 3.84 2.81 18.05", "the path's end": "Si37 5.77 5.55 13.77; Si43 1.92 5.55 13.79; Si45 3.85 2.21 13.76; Si46 3.85 4.43 14.53; Si72 2.81 6.16 18.21; H73 3.93 6.74 17.45; H74 1.79 5.53 17.34; Cl75 1.84 7.67 19.21; O76 3.47 5.09 19.24; H77 3.88 4.39 16.02; H78 2.90 4.58 19.82"}, "run_times": ["relaxations with the learned potential PET-MAD and D3(BJ) (75 atoms): 46 s on 8 vCPUs (Intel Xeon).", "r²SCAN+rVV10 relaxation, with the learned potential PET-MAD choosing the steps, 12 runs (72 to 78 atoms): 25 to 82 s each on 16 vCPUs (AMD EPYC, AMD EPYC 9755, Intel Xeon).", "r²SCAN+rVV10 single point, with a search for lower electronic states, 16 runs (72 to 78 atoms): 46 to 235 s each on 16 vCPUs (AMD EPYC, AMD EPYC 9755, Intel Xeon).", "search for the step's paths with the learned potential PET-MAD and D3(BJ) (78 atoms): 1,317 s on 16 vCPUs (AMD EPYC).", "starts for a second search with the learned potential PET-MAD and D3(BJ) (78 atoms): 158 s on 8 vCPUs (Intel Xeon).", "searches for saddles and their ends with a learned potential, and not DFT (78 atoms): 69 s on one shared H100.", "single points on a second search's paths with the learned potential PET-MAD and D3(BJ) (78 atoms): 33 s on 4 vCPUs (Intel Xeon).", "r²SCAN+rVV10 relaxation of a molecule in the DFT code, with the learned potential PET-MAD choosing the steps, 3 runs (3 to 6 atoms): 9 to 155 s each on 8 vCPUs (AMD EPYC, Intel Xeon).", "r²SCAN+rVV10 single point of a molecule in the DFT code, with a search for lower electronic states, 5 runs (3 to 6 atoms): 13 to 148 s each on 8 vCPUs (AMD EPYC, Intel Xeon).", "r²SCAN+rVV10 search for saddles and their ends in the DFT code, with the learned potential PET-MAD choosing the steps (78 atoms): 871 s on 16 vCPUs (Intel Xeon).", "search for the lowest product with the learned potential PET-MAD and D3(BJ) (78 atoms): 101 s on 16 vCPUs (AMD EPYC).", "first guesses at the step's saddles with the learned potential PET-MAD and D3(BJ) (78 atoms): 158 s on 16 vCPUs (Intel Xeon).", "relaxations with a learned potential, and not DFT (72 atoms): 12 s on one shared H100.", "checks of the proposed structures with the learned potential PET-MAD and D3(BJ) (78 atoms): 49 s on 8 vCPUs (AMD EPYC).", "rev-vdW-DF2 single point of a molecule in the DFT code, with a search for lower electronic states, 2 runs (3 to 6 atoms): 9 to 47 s each on 8 vCPUs (AMD EPYC, Intel Xeon).", "RPBE single point of a molecule in the DFT code, with a search for lower electronic states, 2 runs (3 to 6 atoms): 6 to 27 s each on 8 vCPUs (AMD EPYC, Intel Xeon).", "HSE06-D3(BJ) single point of a molecule in the DFT code, with a search for lower electronic states, 2 runs (3 to 6 atoms): 11 to 60 s each on 8 vCPUs (AMD EPYC, Intel Xeon).", "ωB97M-V single point of a molecule in the DFT code, with a search for lower electronic states, 2 runs (3 to 6 atoms): 30 to 162 s each on 8 vCPUs (AMD EPYC, Intel Xeon).", "rev-vdW-DF2 single point, with a search for lower electronic states (75 atoms): 94 s on 16 vCPUs (Intel Xeon).", "RPBE single point, with a search for lower electronic states (75 atoms): 74 s on 16 vCPUs (Intel Xeon).", "HSE06-D3(BJ) single point, with a search for lower electronic states (75 atoms): 613 s on 16 vCPUs (Intel Xeon).", "ωB97M-V single point, with a search for lower electronic states (75 atoms): 806 s on 16 vCPUs (AMD EPYC).", "rev-vdW-DF2 single points on 4 structures in the DFT code, with a search for lower electronic states (78 atoms): 361 s on 16 vCPUs (Intel Xeon).", "RPBE single points on 4 structures in the DFT code, with a search for lower electronic states (78 atoms): 278 s on 16 vCPUs (Intel Xeon).", "HSE06-D3(BJ) single points on 4 structures in the DFT code, with a search for lower electronic states (78 atoms): 1,048 s on 16 vCPUs (AMD EPYC).", "ωB97M-V single points on 4 structures in the DFT code, with a search for lower electronic states (78 atoms): 8,827 s on 16 vCPUs (Intel Xeon).", "r²SCAN+rVV10 single points on 4 structures in the DFT code, with a search for lower electronic states (78 atoms): 1,470 s on 16 vCPUs (Intel Xeon).", "r²SCAN+rVV10 force constants by finite differences in the DFT code, 5 runs (72 to 78 atoms): 179 to 776 s each on 16 vCPUs (AMD EPYC, Intel Xeon).", "r²SCAN+rVV10 force constants by finite differences in the DFT code, 2 runs (3 to 6 atoms): 32 to 300 s each on 8 vCPUs (AMD EPYC, Intel Xeon).", "single points of a molecule or a capped cluster in HSE06-D3(BJ), ωB97M-V, r²SCAN+rVV10, in a triple-zeta basis, in the DFT code, 7 runs (3 to 20 atoms): 2 to 35 s each on 8 vCPUs (AMD EPYC, Intel Xeon).", "CCSD(T) of a molecule or a capped cluster in a triple-zeta basis, with MP2 in a quadruple-zeta one, in the DFT code, 4 runs (17 to 20 atoms): 54 to 100 s each on 16 vCPUs (AMD EPYC, Intel Xeon).", "CCSD(T) of a molecule or a capped cluster in a triple-zeta basis, with MP2 in a quadruple-zeta one, in the DFT code, 3 runs (3 to 14 atoms): 3 to 136 s each on 8 vCPUs (AMD EPYC, Intel Xeon)."]}